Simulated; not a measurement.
{"formula": "Y4Ge2SeS", "space_group": "P2/m", "property": "optical response and colour of a metal", "method": {"name": "r²SCAN", "program": "dft", "known_error": "In our tests on 21 metals, its reflectance near 633 nm missed the measured one by 4 percentage points in the median, but by 19 to 28 in copper, TiN and AuAl₂, and in an earlier test by 38 in VN."}, "notes": ["The spectrum is that of independent particles, without local fields or spin–orbit coupling. The free electrons' damping isn't calculated, but taken as 0.1 eV. The transitions between bands are smeared by 0.1 eV, and their lifetimes, which would smooth peaks and dips, are left out.", "A reflectance is a flat surface's at normal incidence, and the colour is that of its mirror reflection in daylight. They and ε are means over polarisations. The film is free-standing and has that mean ε, and the sunlight is AM1.5G. The sphere is far smaller than the wavelength, and a value for a range is a mean over photon energy.", "The lowest plasmon is taken as the first energy at which ε₁ rises through zero with an ε₂ under 2, or under 5 if that zero is sharp. The strongest peak of energy loss can lie far higher. Over 8 eV ε₁ often grazes zero, so the plasmon can be many eV wide, and another zero could have counted. Its energy hasn't been tested against measurement."], "structure": {"cell": {"a": 7.099, "b": 4.093, "c": 7.119, "beta": 109.4}, "sites": [["Y", "2m", 0.257, 0, 0.7612], ["Y", "2n", 0.2507, 0.5, 0.2416], ["Ge", "1a", 0, 0, 0], ["Ge", "1e", 0.5, 0.5, 0], ["Se", "1f", 0, 0.5, 0.5], ["S", "1g", 0.5, 0, 0.5]], "relaxed_in": "r²SCAN", "starting_structure": "a calculated one from the Alexandria database"}, "values": {"unscreened_plasma_energy_of_free_electrons_eV": 2.04, "least_unscreened_plasma_energy_over_polarisations_eV": 1.84, "polarisation_of_plasmon_and_onset": "in the direction in which the crystal conducts best", "lowest_plasmon_eV": 15.82, "interband_onset_eV": null, "reflectance_percent": {"450 nm": 33, "550 nm": 33, "633 nm": 37, "650 nm": 38}, "permittivity_at_633_nm": {"ε1": 4.7, "ε2": 10}, "interband_ε2": {"0.5 eV": 14, "0.75 eV": 12, "1 eV": 13, "1.25 eV": 13, "1.5 eV": 12, "2 eV": 9.7, "3 eV": 8.1, "5 eV": 7.4}, "colour_CIELAB": {"L*": 65, "a*": 3, "b*": 1, "C*": 3}, "sunlight_absorbed_by_an_opaque_piece_percent": 62, "daylight_through_a_10_nm_film_percent": 44, "width_of_hyperbolic_range_eV": 0.0, "absorption_of_a_small_sphere_in_water_um2_per_um3": {"400 to 700 nm": 16, "700 to 1350 nm": 6.6}, "mean_interband_ε2_from_800_to_2500_nm": 13}, "ground_state": {"method": "r²SCAN", "program": "dft", "energy_above_hull_meV_per_atom": 32, "magnetic_order": "none"}, "notes_on_the_results": {"notes": ["The free electrons' plasma energy is 2.04 eV (2.2 at 5° from a, 2.1 along b and 1.8 nearly perpendicular to the ab plane). The plasmon is given for light polarised in the direction in which the crystal conducts best. That polarisation's ε₁ first rises through zero at 0.46 eV, but with an ε₂ of 24 that is too damped to count as a plasmon. The lowest zero that is sharp, or has little loss, is the plasmon at 15.82 eV.", "For light polarised in the direction in which the crystal conducts best, the ε₂ of the transitions between bands is already over 1 at 0.3 eV, the lowest energy that is looked at, so no onset is given. A clear window, in which it stays under 1 just above the plasmon, is looked for only where the plasmon lies under 5 eV.", "The absorption of a small sphere of it in water has no strong, clear peak between 0.5 and 5 eV, but rises to 46 μm² per μm³ by 5 eV. The sphere's plasmon needs ε₁ near −3.5 and a small ε₂.", "From 6.15 eV to 7.21 eV, ε₁ is negative for one polarisation and positive for another. But to count as hyperbolic it has to be larger in size than ε₂ in both, and no such range is 0.05 eV wide. Within that stretch it comes nearest at 6.74 eV, where ε is −1.3 + 7.3i along b and 1.2 + 7.0i perpendicular to the ab plane."]}, "run_times": {"this_property": ["r²SCAN single point with independent-particle optics (8 atoms, 324 k-points, 124 bands, k·p interpolation between the k-points): 2.0 min on 4 vCPUs (AMD EPYC)."]}}